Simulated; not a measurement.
{"formula": "ZrSe3", "space_group": "P2_1/m", "property": "the band gap in the modified Becke–Johnson potential, a semilocal stand-in for a hybrid", "method": {"name": "the mBJ potential, starting from the crystal as relaxed in r²SCAN+rVV10", "program": "VASP 6.6.1", "run_in": "mBJ", "in_general": "Tran and Blaha's potential (2009) is made for gaps. It is self-consistent on the ground state's structure and magnetic order, without spin–orbit coupling. In our tests against measured gaps, it erred by 0.2 eV without bias for 29 common s–p semiconductors, where r²SCAN was 0.55 too low. mBJ averaged 0.7 too low for wide-gap insulators, 0.4 for empty d shells and 1.3 for copper(I). Open d shells can be far off. VASP gives the potential and its levels, and our own scripts find the band edges.", "caveats": ["The authors of mBJ fitted its two parameters to the measured band gaps of 23 solids, and this crystal may have been among them."]}, "values": {"band_gap_in_mBJ_in_eV": 0.77, "excess_of_the_least_direct_gap_over_the_band_gap_in_mBJ_in_eV": 0.3}, "structure": {"cell": {"a": 5.438, "b": 3.762, "c": 9.494, "beta": 97.56}, "sites": [["Zr", "2e", 0.2144, 0.25, 0.3435], ["Se", "2e", 0.0446, 0.25, 0.8267], ["Se", "2e", 0.6141, 0.25, 0.8326], ["Se", "2e", 0.737, 0.25, 0.4456]], "relaxed_in": "r²SCAN+rVV10", "starting_structure": "a measured one from the Crystallography Open Database"}, "notes_on_the_results": {"notes": ["Band gap in mBJ, by VASP, on the structure that r²SCAN+rVV10 gave: 0.77 eV, indirect, from Γ to the zone-boundary point k = (0.5, 0, 0). The least direct gap is 1.07 eV, at the zone-boundary point k = (0.5, 0, 0). Here k is in the reciprocal axes of the conventional cell.", "The potential's strength c, which follows from the cell's mean of |∇ρ|/ρ, is 1.24. Becke and Johnson's own potential has c = 1.", "Band gap in r²SCAN+rVV10 itself, by our DFT code in the ground state: 0.61 eV, indirect, from a point near k = (0.1, 0, −0.01) to the zone-boundary point k = (0.5, 0, 0)."]}, "run_times": {"this_calculation": ["VASP, mBJ ground state and band-edge search (8 atoms, 120 k-points): 83 s on 16 vCPUs (Intel Xeon)."]}}